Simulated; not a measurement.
{"formula": "Pd3P2S8", "space_group": "P-3m1", "property": "quasiparticle band gap", "method": {"name": "G₀W₀ from r²SCAN, without phonons or spin–orbit coupling, but for the values that name the coupling", "program": "dft", "known_error": "In our tests on nine compounds of Fe, Co, Ni, Ru or Pt without moments, whose gaps are under 3 eV, G₀W₀ from r²SCAN missed the measured gap by 0.25 eV on average, and was usually too wide."}, "notes": ["For the gap with spin–orbit coupling, each band edge is moved as the coupling moves it in r²SCAN.", "Excitons absorb light below this gap: by some tens of meV in a covalent semiconductor, by up to several tenths of an eV in an oxide, and by 1 to 4 eV where molecular ions or separate groups, such as NO₂⁻ or VO₄³⁻, hold them.", "The DFT code gives the quasiparticle levels, and our own scripts extrapolate them in plane waves and k-points and interpolate them onto a denser mesh of k-points."], "values": {"band_gap_eV": 2.64, "gap_type": "indirect", "valence_top_at": "A", "conduction_bottom_at": "K", "least_direct_gap_eV": 2.74, "least_direct_gap_at": "K", "numerical_error_eV": 0.06, "quasiparticle_weight_at_valence_top": 0.73, "quasiparticle_weight_at_conduction_bottom": 0.74, "gap_between_the_same_states_in_r²SCAN_eV": 1.7, "gap_between_the_same_states_with_bare_exchange_eV": 9.1, "band_gap_with_spin_orbit_eV": 2.56, "least_direct_gap_with_spin_orbit_eV": 2.72}, "measured": ["Measured: band gap 2.2 eV.", "Measured: band gap 2.0 eV (trigonal layered kagome, single crystal, optical transmittance).", "Measured: optical gap 2.2 eV (approximate value)."], "structure": {"cell": {"a": 6.882, "c": 7.242}, "sites": [["Pd", "3e", 0.5, 0, 0], ["P", "2d", "1/3", "2/3", 0.3333], ["S", "2d", "1/3", "2/3", 0.5972], ["S", "6i", 0.1794, 0.8206, 0.1872]], "relaxed_in": "r²SCAN+rVV10", "starting_structure": "a measured one from the Crystallography Open Database"}, "ground_state": {"method": "r²SCAN+rVV10", "program": "dft", "energy_above_hull_meV_per_atom": 0, "band_gap_eV": 1.69, "magnetic_order": "none"}, "notes_on_the_results": {"notes": ["G₀W₀ starts from r²SCAN without rVV10, whose gap on this structure is 1.70 eV.", "On 18 k-points, with the screening and the empty bands cut off at 100 eV, G₀W₀'s gap is an unconverged 2.56 eV. Extrapolating the mesh, from 8 and 18 points, changes that by +0.01 eV. Extrapolating the basis, by runs with harder PAW files and cutoffs of up to 260 eV on a coarser mesh, and by a remainder that is fitted to higher cutoffs in small cells, changes it by +0.06 eV. The numerical error is about ±0.06 eV, mostly from the basis."]}, "run_times": {"this_property": ["G₀W₀@r²SCAN quasiparticle energies with their ground state, 5 runs (13 atoms): from 14 s (2×2×2 k-mesh, 730 bands, 100 eV screening cutoff) to 56 s (6 k-points, 1,485 bands, 165 eV screening cutoff) on 4 vCPUs (AMD EPYC), summing to 2.1 min.", "G₀W₀@r²SCAN quasiparticle energies with their ground state (13 atoms, 6 k-points, 2,883 bands, 260 eV screening cutoff): 76 s on 16 vCPUs (AMD EPYC).", "r²SCAN+rVV10 single point with band energies (13 atoms, 48 k-points, bands at 3 k-points): 6 s on 4 vCPUs (AMD EPYC).", "r²SCAN single point, 2 runs (13 atoms): 10 s (48 k-points) and 12 s (144 k-points) on 4 vCPUs (AMD EPYC).", "r²SCAN single point with band energies, 2 runs (13 atoms, 48 k-points): 9 s (bands at 19 k-points) and 13 s (bands at 40 k-points) on 4 vCPUs (AMD EPYC).", "r²SCAN+SOC single point with band energies (13 atoms, 48 k-points, with a search for the band edges over many further k-points): 10 s on 16 vCPUs (AMD EPYC).", "Together these used 35 vCPU-minutes."]}}